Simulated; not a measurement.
{"film": "amorphous In–Zn oxide (In:Zn = 1:1)", "defect": "one added F", "series": "Added F atoms in amorphous In–Zn oxide (In:Zn = 1:1), from site to site", "method": "Plane-wave PAW DFT in our DFT code, at the one k-point (¼, ¼, ¼) and at the film's own fixed lattice. r²SCAN found the structures, with the middle of a smooth cutoff at 330 eV in the searches and then at 540 eV. HSE06, DD-PBE0 and HISS are single points at those structures, at 510 eV. DD-PBE0 has 1/ε∞ = 0.248 of exact exchange, by the film's calculated ε∞, and HISS is a double range-separated hybrid. An even number of electrons was relaxed without spin, and then tested for a lower magnetic state in r²SCAN, but not in the hybrids. \"HSE06, relaxed\" is no single point, but has each structure converged again in HSE06. At each charge DFT relaxed starting structures about the site. Where a first round of those gave a form of the wanted sort, with an even number of electrons, a learned potential proposed more. The lowest form of that sort was taken, which needn't be the lowest in the cell. Where hops were searched, it then settled, step by step, into any lower minimum that it reaches with its charge kept, either over less than 0.2 eV or, if that minimum is no hop away, by a way no higher than its lowest hop. The film wasn't annealed about it. Only the ion F⁻ was searched, between the film's atoms or in the place of an O that it pushes out. The first starts lay within about 3.5 Å of the chosen O, and were followed wherever they relaxed to. A formation energy has the Fermi level at the same method's conduction edge, counts F from ½F₂ at rest, and has Kumagai and Oba's correction for a charge's images. The edges are from a 2×2×2 mesh through Γ. Electrons that spread over more than a quarter of the atoms are the band's, and give no value. Atoms' charges and spins, lengths and harmonic wavenumbers are r²SCAN's, the last with all but the defect's own atoms held. A free energy adds the ideal gases, those atoms' modes and an O₂'s spin states, less the chosen O's three modes for each O of the film that those atoms include or replace, and no other change in the film's vibrations or edges. To see whether the glass itself had relaxed, each of r²SCAN's forms was undone and relaxed, which can miss a gain. A form one hop away wasn't, and may include one. It's the end of a hop that was recorded, and others may end lower. In, Ga and Zn count as bonded to O, F or N within 2.65, 2.35 and 2.5 Å, and to Cl within 0.35 more. Two anions are bonded within 2.1 Å, or 2.3 with Cl. A metal's count of O leaves out an added O₂. Its bond to O is broken or made if it passes that length by 0.15 Å on both sides. Coordinates are in Å from the middle of the defect's anions, or from the O that has most of a lone hole, as are a form's distances to the chosen site and to other forms. The film's change leaves out any atom that is added or taken out, with its bonds.", "film's_making": "The film is modelled by 7 cubic, periodic and stoichiometric cells of 162 atoms, with no surface and no hydrogen of their own. A learned potential cooled each from a melt, at 10 K/ps from 1,900 to 700 K, at no pressure. 5 more of this film's cells were dropped for beginning to crystallise. r²SCAN relaxed the cells to zero pressure, though a cube keeps a shear stress of about 1 GPa, and aged them: it put a vacancy (neutral, and +2) or a proton at each O, or a hydride beside each metal atom, relaxed, undid that and relaxed again, and kept any form that was over 0.04 eV lower with no O–O or metal–metal bond. A wider search can still find lower ones. A sputtered or ALD film isn't made so, and its structure may differ.", "known_errors": "At 30 sites of ten such defects in three compositions, r²SCAN's search was repeated with up to twice the starts and other random shakes. Of their 55 forms, 51 kept their energy within 0.05 eV. The other four differed by 0.3 to 0.5 eV (20 to 35% of r²SCAN's mean gap), two each way, so a search can miss a lower form. In cells four times as large, relaxed again in r²SCAN at the lower cutoff and with no new search, 55 formation energies moved by 0.13 eV, and 39 levels by 0.12 (root mean squares; both about 9% of that gap). Those of charged added O, of two holes and of two trapped electrons moved by up to 0.5. At the same structures, 16 r²SCAN levels differed in VASP by 0.04 eV, and 47 formation energies by 0.08 (root mean squares; 3 and 6% of that gap).", "lab_check": "No energy or level of this defect in an amorphous film was compared with a measurement, so those and their trends with composition are unchecked. In crystals, the enthalpies of making ZnF₂ and GaF₃ from their metals' oxides and F₂, with O₂ given off, were compared with measured ones, at 298 K and with r²SCAN's harmonic modes. HSE06's were 2.5% off (0.05 eV for each F; a root mean square), within our bar of 0.2 eV, r²SCAN's and DD-PBE0's 3%, and HISS's 6%. HSE06's gap of amorphous InGaZnO₄ is 21% under measured ones, and DD-PBE0's and HISS's are 8 to 9% over.", "cell": {"atoms": "In36 Zn36 O90", "side_Å": 12.77, "film's_density_g/cm³": 6.32}, "site": "cell 2, site 135, an O that was chosen at random, apart from its cell's others", "cell's_gap_eV": {"r²SCAN": 0.89, "HSE06": 2.0, "DD-PBE0": 2.66, "HISS": 2.88, "HSE06, relaxed": 2.04}, "calculated_static_permittivity_in_the_correction": 14.6, "charges": [{"charge": "−1", "starting_structures": "45", "it_is": "a fluoride ion", "its_anions": [{"atom": "F", "its_metals_(and_how_many_O_each_has)": "In at 2.15 Å (5 O), Zn at 2.22 Å (4 O)", "Bader_charge_e": -0.81}], "from_the_chosen_site_Å": 4.53, "film's_change": {"furthest_move": "Zn by 0.60 Å", "move_over_0.5_Å": "1 Zn", "bonds_broken": "2 Zn–O", "bonds_made": "1 Zn–O"}, "atoms_within_3.5_Å_xyz": "F 0.00 0.00 0.00; In 1.17 -1.79 0.18; Zn -1.96 -1.05 0.03; O -0.71 -2.39 -0.95; Zn 1.75 0.47 -2.00; O -2.26 0.03 1.65; Zn -1.44 1.33 -2.06; O 0.93 -1.55 2.19; Zn -0.82 -0.79 2.65; O -0.05 0.31 -2.93; O -1.07 2.67 -0.65; O 2.09 -1.37 -1.63; O 1.74 1.58 1.85; O -2.69 -0.17 -1.54; In -2.12 2.19 1.06; Zn -0.60 -1.55 -2.78; O 1.94 2.34 -1.37; Zn 2.42 -0.15 2.41", "its_own_atoms'_wavenumbers_cm⁻¹": [350, 219, 178], "formation_energy_eV": {"r²SCAN": -2.9, "HSE06": -2.82, "DD-PBE0": -3.13, "HISS": -3.46, "HSE06, relaxed": -2.85}, "of_which_the_images'_correction_in_r²SCAN_eV": 0.08, "to_add_for_a_free_energy_eV": {"against": "1 bar of F₂", "100 °C": 0.31, "250 °C": 0.43}}], "note_on_the_runs": "A run of rough relaxations has up to four, with the time of all and the steps of the longest.", "run_times": ["rough r²SCAN relaxations of a search, in our DFT code, 13 runs (162 to 163 atoms): 50 to 664 s each on 4 vCPUs (AMD EPYC, Intel Xeon).", "relaxations with a learned potential, and not DFT (163 atoms): 6 s on one shared H100.", "r²SCAN relaxation and single point, in our DFT code, 3 runs (162 to 163 atoms): 249 to 378 s each on 8 vCPUs (AMD EPYC, AMD EPYC 9755).", "single points in HSE06, DD-PBE0, HISS, with the search for lower states, in our DFT code (163 atoms): 52 s on one H100.", "HSE06 relaxation and single point, in our DFT code (163 atoms): 22 s on one H100.", "r²SCAN force constants by finite differences, in our DFT code, 2 runs (162 to 163 atoms): 191 to 329 s each on 8 vCPUs (AMD EPYC, AMD EPYC 9755).", "the molecule F₂ in each method, with its modes, in our DFT code (2 atoms): 193 s on 8 vCPUs (Intel Xeon).", "rough r²SCAN relaxations of a search, in our DFT code (162 atoms): 50 s on 8 vCPUs (AMD EPYC).", "single points in HSE06, DD-PBE0, HISS, with the search for lower states, in our DFT code (162 atoms): 70 s on one H200.", "HSE06 relaxation and single point, in our DFT code (162 atoms): 29 s on one H200.", "single points in r²SCAN, HSE06, DD-PBE0, HISS, with the search for lower states, in our DFT code (162 atoms): 122 s on one H200.", "single points in HSE06, with the search for lower states, in our DFT code (162 atoms): 38 s on one H200."]}